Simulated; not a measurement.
{"film": "Ru", "face": "Ru(10-15)", "precursor": "Ru(tmm)(CO)3", "co_reactants": ["H2"], "abbreviations": {"tmm": "trimethylenemethane, C4H6"}, "about": "A calculated cycle of thermal atomic layer deposition (ALD), in growth on one face of the film itself, so it says nothing of nucleation on another material. Its values are calculated, and use a measurement only where they say so. The precursor and the process may never have been tried, and volatility wasn't calculated. * marks an adsorbed species, (g) a gas and (s) a solid. Formulas show which atoms are joined, and no multiple bonds.", "caveat": "In rev-vdW-DF2's tests of this slab with Cl, CO and an adatom, a finer k-mesh than the energies' moved an energy of adsorption by up to 0.01 eV (0.6%), a wider cell (where the site was the same) by 0.01 eV (0.6%), and more held layers by 0.13 eV (7.0%), where the percentages are of those energies' mean size.", "series": ["Thermal ALD on Ru(10-15) with H2, in which the metal's precursor changes", "Thermal ALD on Ru(10-15) from Ru(tmm)(CO)3, in which the co-reactant changes", "Thermal ALD from Ru(tmm)(CO)3 and H2, in which the film or its face changes"], "conditions": "Ru(tmm)(CO)3 at 10 Pa for 2 s, then H2 at 100 Pa for 10 s, each followed by 5 s in vacuum.", "method": {"slab": "The slab was cut from the crystal at rev-vdW-DF2's lattice (a = 2.711, c = 4.276 Å), and is 7.2 Å thick, with its lowest 50% of atoms held. It has narrow (0001) terraces, between steps of both close-packed sorts.", "dft": "Plane-wave PAW DFT in our DFT code. Each adsorbed fragment and each step was calculated alone on a slab about 11 to 14 Å wide. Learned potentials proposed poses and paths, and rev-vdW-DF2 gave the structures and the adsorbates' harmonic vibrations. r²SCAN+rVV10, optB88-vdW and RPBE are single points on those. optB88-vdW is close kin to rev-vdW-DF2, so their agreement shows little. RPBE has no dispersion, and can leave a molecule unbound on those structures, which acts as a false barrier to its landing, so its kinetics means little for bulky precursors.", "network": "The steps were listed by rule: the loss of each ligand, the scissions of small fragments, chosen transfers of H and of ligands, and the ways to volatile products. A step outside that list may be faster. A metal complex or silane that any of our cycles doses is taken only in the pose in which it lands, even where a step makes it on the face. Some have a form that is lower by 0.2 to about 2 eV, so such a step can be far too slow. A larger ligand breaks down only by the one or two routes that a rough search with the learned potential PET-MAD found easiest, and takes H in one order. That choice matters: for one Ru precursor, adding other cycles' carbon fragments cut the growth 7 to 600 times, and the precursor's own deposition thousands of times.", "rates": "Harmonic transition-state theory, on the adsorbates' own modes less a saddle's lowest, with those under 50 cm⁻¹ raised to that, and ideal gases with their full entropy. There's no tunnelling, and equivalent paths count once. Diffusion and a molecule's landing in its adsorbed state are assumed to have no barrier. An atom joins or leaves a solid, with no barrier, as a bare adatom. On a flat face a lone one usually lies well above the solid, so the last ligand may leave more easily at a real step or island. A metal atom can also do so with one of the face's O, as at a kink, and in a further run with one halogen. Either can give etching, which may or may not be real. Where DFT's layers of a compound film's own elements, or of Al or Zn, gather into islands, atoms also pass straight between those and the solids, which can speed etching as well as growth, though a step's values are a lone adatom's. Other atoms first have to leave theirs.", "simulation": "Our own mean-field rate equations, with 15 sites a nm² and nothing fitted to measurements, ran from the clean face for up to 100 cycles. Residues can go on building up for thousands, so even a growth that isn't marked as still changing may later fall, or stop. By-products never return, one with a metal, Si or B but no C or H leaves no faster than its vapour pressure in that functional allows (where it isn't also a reactant, and the calculated solids and 100 Pa of O2 can make it up; RPBE's is often many powers of ten above the others', and can give false etching), and the face keeps its structure. In a cycle, residues stay on top and block the face, and a solid that their chemical potentials favour is only noted. The precursor was also run by itself, on the steps that all its cycles on this face share, and once more with its metal's carbides, nitrides, oxides and phosphides free to grow and one atomic layer of the film within reach. Any carbon of its own can also become graphite, with no barrier, in a third such run, and in no other. In those three its own O, and its N except on a nitride, are crowded as its other fragments are. No other solid has a surface of its own, so the model can miss the growth of an oxide that ends a real window. The cycles ended sooner only where they repeated exactly, or were very slow to integrate. Any others are marked as still changing if their deposit varied by over 5% plus 0.005 atoms a nm² in the last 30, unless they swing. A swing's mean can depend on the time steps. Bare foreign adatoms that are under 1e-20 a site name no solid, unless the face also holds islands of them, or bare carbon chains.", "crowding": "A fragment's binding weakens as in DFT's layers of it, or of one with the same two or more atoms other than H, and steeply beyond the densest, which a small cell can make too sharp for a large ligand. Any other, and NH3, is raised by the layer's spreading pressure times its van der Waals footprint, and if it's volatile by at most its binding. Any attraction in DFT's layers is left out, unless single atoms gather into islands. A gas with a calculated vapour pressure counts as volatile above 1e-4 Pa, a sharp switch that can itself start or stop the growth. Only this cycle's own layers lend their curves, so another cycle on this face may crowd the same fragment differently. A molecule that may lie on top of the layer takes almost no room, so one that evaporates slowly can pile up past a layer. A metal complex's saddle is raised as its reactants are, and any other by the mean of its two sides. There are no hydrogen bonds between unlike species, so NH3 and H2O are hindered too much. In 5678 of our rev-vdW-DF2 calculations of a fragment or a saddle in a layer of another, made after this rule was chosen, the mean rise was 0.52 eV, and 0.80 eV by this rule, whose mean error was 0.50 eV (77% of the rises' mean size). 40% of those layers were of O, CO, Cl or F, and 75% on pure metals. A full layer can jam, since a step's products need their whole size in it, which can give a false lack of growth. Growth can be very sensitive to those sizes: making one residue 7% smaller cut one cycle's a hundredfold, and giving fragments that differ only in H their own sizes, in place of one, moved some onsets by over 200 K, in several functionals alike. The model also assumes that H crowds only H, that bare metal atoms crowd only each other, that a co-reactant's own O, N, halogen, Si, B, Al or Zn species crowd only each other (but for O beside a halide or oxide precursor), and that all the rest crowd each other. In DFT's layers those groups do crowd each other. The assumption stands in for a real layer's defects and for reactions on top of it, so the groups' amounts can add up to more than a real face holds. One further run has a single group. Where a layer was calculated in two cells, and its lone fragment binds more strongly in the wider one than in the narrower, that gain is left out, as is any smaller repulsion."}, "checks_against_measurements": ["This model missed our pass mark against published processes (70% of each outcome right, and temperatures within 50 K, better than guessing their median and 75% in order). So did an earlier version, whose cases guided its changes. It ran at its own doses, on flat faces, and is fitted to no case, but wasn't built blind to any. Growth counted, self-limited or not, at any temperature that the paper tried, unless one foreign solid stayed favoured. The figures are rev-vdW-DF2's. Its new cases are too few for a pass. Of 6 processes that grew the metal, it grew it in 3, but all of those are just old cases with one more dose. In 6 that grew an oxide or a nitride, it grew no metal, but nothing else either. For 7 precursors, its temperatures of decomposition were a mean 219 K from the published ones (42% of the absolute temperature; +162 K with its sign), or 120 K (23%; +40 K) if their carbon can become graphite, against 85 K for guessing their median. Many of the published ones are only upper bounds, and one is disputed. On the old cases, which are no test of the changes, it grew the metal in 19 of the 24 that did (RPBE in 4, and rev-vdW-DF2 in 2 if every adsorbate crowds every other), and wrongly in 3 of the 11 that didn't. It was off by 78 K (16%; +58 K) in 18 lowest reported temperatures of growth, against 47 K for guessing, and by 267 K (50%; +255 K) in 8 of decomposition, or 126 K (24%; +37 K) with graphite, against 86 K. Temperatures outside 50 to 650 °C count as those ends, and without graphite 9 of the 15 precursors didn't decompose below 650 °C. Most of the processes that grew the metal burn the ligands of Ru, Rh or Ir, and none confirms the model's growth from a chloride, or of a silicide or an aluminide.", "Against the tabulated enthalpies of 26 whole reactions of 12 precursors (halides, carbonyls and RuO₄), for each molecule of precursor, the mean absolute error was 1.57 eV (47% of the mean size) in rev-vdW-DF2, 1.59 (47%) in r²SCAN+rVV10, 1.94 (57%) in optB88-vdW and 1.76 (52%) in RPBE. Every one was too far uphill in every method, so the methods' spread doesn't show this error. VASP repeated three of them in all but RPBE, and was a further 0.05 to 0.36 eV uphill (2% to 13% of the error). In rev-vdW-DF2, 93 differences between them of over 0.3 eV (5.1 on average) were 15% off, and 95% had the right sign. So rev-vdW-DF2 missed our pass mark (0.5 eV and 15%). For 3 that burn two precursors' ligands, the mean absolute error was 5.53 eV (8.9% of the mean size) in rev-vdW-DF2, 4.46 (7.1%) in r²SCAN+rVV10, 5.67 (9.1%) in optB88-vdW and 4.88 (7.8%) in RPBE. So rev-vdW-DF2 missed our pass mark (the same).", "Against 15 barriers of small molecules on Ru, Rh, Ir and NiAl, derived from measurements (three are those of functionals that match molecular beams, one of them RPBE), the mean absolute error was 0.41 eV (46% of the mean size) in rev-vdW-DF2, 0.50 (55%) in r²SCAN+rVV10, 0.35 (39%) in optB88-vdW and 0.16 (18%) in RPBE. On average rev-vdW-DF2 put the 7 from the gas 0.56 eV (77%) too low, the 5 splittings on the surface 0.29 eV (31%) too low and the 3 recombinations 0.28 eV (22%) too high. In rev-vdW-DF2, 29 differences between them of over 0.2 eV (0.87 on average) were 58% off, and 86% had the right sign. So rev-vdW-DF2 missed our pass mark (0.2 eV and 25%, with differences under 50% off and 85% right in sign). RPBE met it. Trends between faces are barely tested. No measured case had a halogen, a precursor or a large ligand, or was on Mo or a silicide.", "Against 9 binding energies of H, O and small molecules on Ru, Rh and Ir, derived from measurements, the mean absolute error was 0.33 eV (29% of the mean size) in rev-vdW-DF2, 0.49 (43%) in r²SCAN+rVV10, 0.33 (29%) in optB88-vdW and 0.29 (25%) in RPBE. In rev-vdW-DF2, all of them were too strong. RPBE's error is mostly that of NH₃ and two alkanes, which it binds too weakly or not at all. In rev-vdW-DF2, 7 differences between them of over 0.2 eV (0.61 on average) were 25% off, and 100% had the right sign. So rev-vdW-DF2 missed our pass mark (0.2 eV and 25%, with differences under 50% off and 85% right in sign). Trends between faces are barely tested. No measured case had a halogen, a precursor or a large ligand, or was on Mo or a compound."], "this_network": {"fragments": 60, "steps": {"with a saddle": 86, "with no saddle on their lowest proposed path": 1}, "layers": 11}, "how_steps_are_given": "Each functional's list is the reaction energy and the barrier (electronic, in eV), and log10 of the rate constant per second at 200, 300 and 400 °C. All are for the bare face, and count from reactants that lie apart, so crowding changes them. A rate is the constant times each reactant's coverage, and a landing's is for one site at its dose's pressure. The bonds and the prefactor are rev-vdW-DF2's, and the prefactor goes with the electronic barrier at 300 °C. The lists of fastest steps rank only scissions, chosen transfers and desorption, and not additions or most other reverse steps, which may be faster.", "cycle": {"simulation": "rev-vdW-DF2's at 300 °C", "outcome": "self-limited growth, with solid C favoured", "its last cycle's balance for each Ru atom, to two figures, without traces but with side reactions, which an endless supply of gas can make huge": "Ru(tmm)(CO)3(g) + H2(g) → Ru(s) + 2 C2H4(g) + 3 CO(g)", "route": "One closed route along that cycle's net flows, for one unit of Ru. Others run beside it, so its net reaction needn't be the balance.", "net": {"reaction": "Ru(tmm)(CO)3(g) + H2(g) → Ru(s) + 2 C2H4(g) + 3 CO(g)", "electronic energy, and free energy at 200, 300 and 400 °C with each gas at 1 bar, in eV": {"rev-vdW-DF2": [2.69, 0.31, -0.17, -0.64], "r²SCAN+rVV10": [2.9, 0.52, 0.04, -0.43], "optB88-vdW": [2.59, 0.21, -0.27, -0.74], "RPBE": [2.2, -0.18, -0.66, -1.13]}, "agreement": "The functionals disagree on the sign at 300 °C, where they differ by up to 0.70 eV, or 246% of its mean size.", "by_other_methods": {"about": "Enthalpy at 298 K, partly from measurement. The gases and the solid's free atoms are in each method, in Gaussians, with rev-vdW-DF2's vibrations. The atoms condense by their elements' measured enthalpies of sublimation (CRC Handbook, 2000), and a compound forms from its elements in rev-vdW-DF2. It has no spin–orbit coupling, whose lowering of a heavy atom would put deposition further downhill. No rate or simulation uses it. Against the tabulated enthalpies of 12 reductions of gaseous halides and oxides by H₂, the mean absolute error was 0.46 eV (20% of the mean size) in ωB97M-V, 0.55 (23%) in ωB97M(2) and 0.35 (15%) in CCSD(T). So ωB97M-V missed our pass mark (0.5 eV and 15%). On the 26 reactions by which the slabs' methods were checked, the mean absolute error was 0.72 eV (21% of the mean size) in ωB97M-V, 0.85 (25%) in ωB97M(2) and 0.32 (9.4%) in CCSD(T). On the 3 that burn ligands, the mean absolute error was 1.68 eV (2.7% of the mean size) in ωB97M-V, 1.68 (2.7%) in ωB97M(2) and 0.32 (2.1%) in CCSD(T) (on the 1 that gave a value). No scored case had Rh or Ir.", "enthalpy_at_25_°C_eV": {"CCSD(T)": 1.69, "ωB97M-V": 1.15, "ωB97M(2)": 2.12}}}, "doses": [{"dose": "Ru(tmm)(CO)3", "sum": "Ru(tmm)(CO)3(g) → Ru(s) + 3 CO(g) + 3 H2(g) + 2 C2*", "steps": [{"step": "Ru(tmm)(CO)3(g) → Ru(tmm)(CO)3*", "rev-vdW-DF2": [-4.77, 0.0, 3.7, 3.7, 3.6], "r²SCAN+rVV10": [-5.42, 0.0, 3.7, 3.7, 3.6], "optB88-vdW": [-4.58, 0.0, 3.7, 3.7, 3.6], "RPBE": [-2.24, 0.0, 3.7, 3.7, 3.6]}, {"step": "Ru(tmm)(CO)3* → Ru(CH2C(CH)CH2)(CO)3* + H*", "rev-vdW-DF2": [-0.66, 7.5, 8.6, 9.3], "r²SCAN+rVV10": [-0.69, 0.73, 7.3, 8.4, 9.2], "optB88-vdW": [-0.62, 0.83, 6.3, 7.5, 8.5], "RPBE": [-0.69, 0.84, 6.1, 7.4, 8.3], "bonds_at_the_saddle": "C–H 1.57 Å", "log10_prefactor": 14.8}, {"step": "Ru(CH2C(CH)CH2)(CO)3* → Ru(CO)3* + CH2C(CH)CH2*", "rev-vdW-DF2": [-0.48, 0.42, 8.8, 9.4, 9.9], "r²SCAN+rVV10": [-0.61, 0.36, 9.4, 10.0, 10.4], "optB88-vdW": [-0.38, 0.48, 8.2, 9.0, 9.5], "RPBE": [-0.42, 0.58, 7.1, 8.1, 8.8], "bonds_at_the_saddle": "Ru–C 2.71 Å", "log10_prefactor": 13.2}, {"step": "Ru(CO)3* → Ru(CO)2* + CO*", "rev-vdW-DF2": [-0.32, 0.03, 12.9, 13.0, 13.0], "r²SCAN+rVV10": [-0.32, 0.05, 12.7, 12.8, 12.9], "optB88-vdW": [-0.2, 0.03, 13.0, 13.0, 13.1], "RPBE": [-0.12, 0.01, 13.0, 13.1, 13.1], "bonds_at_the_saddle": "Ru–C 2.19 Å", "log10_prefactor": 13.3}, {"step": "CH2C(CH)CH2* → CH2C(C)CH2* + H*", "rev-vdW-DF2": [-0.76, 0.03, 13.0, 13.1, 13.1], "r²SCAN+rVV10": [-0.81, 0.02, 13.0, 13.1, 13.1], "optB88-vdW": [-0.8, 0.03, 13.0, 13.1, 13.1], "RPBE": [-0.77, 0.04, 13.0, 13.1, 13.1], "bonds_at_the_saddle": "C–H 1.45 Å", "log10_prefactor": 13.3}, {"step": "CH2C(C)CH2* → CH2C(C)CH* + H*", "rev-vdW-DF2": [0.58, 1.2, 1.8, 3.8, 5.3], "r²SCAN+rVV10": [0.55, 1.24, 1.4, 3.5, 5.0], "optB88-vdW": [0.63, 1.28, 1.0, 3.2, 4.7], "RPBE": [0.62, 1.26, 1.2, 3.3, 4.8], "bonds_at_the_saddle": "C–H 1.63 Å", "log10_prefactor": 14.4}, {"step": "CH2C(C)CH* → CH2C(C)C* + H*", "rev-vdW-DF2": [-0.11, 0.54, 9.0, 9.8, 10.3], "r²SCAN+rVV10": [-0.21, 0.5, 9.4, 10.1, 10.6], "optB88-vdW": [-0.01, 0.66, 7.7, 8.7, 9.4], "RPBE": [0.01, 0.69, 7.4, 8.5, 9.2], "bonds_at_the_saddle": "C–H 1.65 Å", "log10_prefactor": 14.5}, {"step": "Ru(CO)2* → Ru(CO)* + CO*", "rev-vdW-DF2": [-0.23, 0.05, 11.8, 12.0, 12.0], "r²SCAN+rVV10": [-0.3, 0.03, 12.1, 12.2, 12.2], "optB88-vdW": [-0.16, 0.02, 12.1, 12.2, 12.2], "RPBE": [0.05, 0.05, 11.8, 11.9, 12.0], "bonds_at_the_saddle": "Ru–C 2.24 Å", "log10_prefactor": 12.4}, {"step": "CH2C(C)C* → CHC(C)C* + H*", "rev-vdW-DF2": [0.63, 1.08, 3.4, 5.1, 6.3], "r²SCAN+rVV10": [0.61, 1.11, 3.1, 4.9, 6.1], "optB88-vdW": [0.7, 1.19, 2.2, 4.2, 5.5], "RPBE": [0.7, 1.22, 2.0, 4.0, 5.3], "bonds_at_the_saddle": "C–H 1.72 Å", "log10_prefactor": 14.7}, {"step": "CHC(C)C* → CHCC* + C*", "rev-vdW-DF2": [-1.18, 0.61, 7.2, 8.3, 9.1], "r²SCAN+rVV10": [-1.29, 0.68, 6.5, 7.8, 8.6], "optB88-vdW": [-1.16, 0.69, 6.4, 7.6, 8.5], "RPBE": [-1.2, 0.67, 6.6, 7.8, 8.6], "bonds_at_the_saddle": "C–C 1.91 Å", "log10_prefactor": 13.7}, {"step": "CHCC* → CCC* + H*", "rev-vdW-DF2": [0.32, 1.21, 1.6, 3.7, 5.1], "r²SCAN+rVV10": [0.29, 1.21, 1.6, 3.7, 5.1], "optB88-vdW": [0.36, 1.29, 0.8, 3.0, 4.5], "RPBE": [0.42, 1.33, 0.3, 2.6, 4.2], "bonds_at_the_saddle": "C–H 1.57 Å", "log10_prefactor": 14.3}, {"step": "Ru(CO)* → Ru* + CO*", "rev-vdW-DF2": [-0.05, 0.19, 10.5, 10.8, 11.1], "r²SCAN+rVV10": [-0.1, 0.19, 10.5, 10.8, 11.1], "optB88-vdW": [-0.01, 0.19, 10.5, 10.9, 11.1], "RPBE": [0.27, 0.27, 9.6, 10.1, 10.5], "bonds_at_the_saddle": "Ru–O 2.94 Å", "log10_prefactor": 12.5}, {"step": "CCC* → C2* + C*", "rev-vdW-DF2": [-0.92, 0.94, 3.4, 5.1, 6.3], "r²SCAN+rVV10": [-1.08, 0.9, 3.9, 5.5, 6.6], "optB88-vdW": [-0.82, 1.04, 2.4, 4.2, 5.5], "RPBE": [-0.85, 1.0, 2.8, 4.6, 5.9], "bonds_at_the_saddle": "C–C 1.91 Å", "log10_prefactor": 13.4}, {"step": "CO* → CO(g)", "times": "3", "rev-vdW-DF2": [2.17, 2.17, -6.0, -2.1, 0.7], "r²SCAN+rVV10": [2.4, 2.4, -8.5, -4.1, -1.1], "optB88-vdW": [2.03, 2.03, -4.6, -0.9, 1.7], "RPBE": [1.42, 1.42, 2.0, 4.5, 6.3], "log10_prefactor": 17.0}, {"step": "2 C* → C2*", "rev-vdW-DF2": [-0.15, 1.61, -4.4, -1.4, 0.7], "r²SCAN+rVV10": [-0.09, 1.7, -5.4, -2.3, 0.0], "optB88-vdW": [-0.25, 1.46, -2.9, -0.1, 1.8], "RPBE": [-0.17, 1.54, -3.7, -0.8, 1.2], "bonds_at_the_saddle": "C–C 2.25 Å", "log10_prefactor": 12.7}, {"step": "2 H* → H2*, with no saddle by assumption", "times": "3", "note": "Many starts of H2* fell apart as they relaxed on the learned potential PET-MAD, so the simulation lets it split and rejoin with no saddle, beside any path that has one. DFT didn't test that.", "reaction_energy_eV": {"rev-vdW-DF2": 0.68, "r²SCAN+rVV10": 0.75, "optB88-vdW": 0.67, "RPBE": 0.64}}, {"step": "H2* → H2(g)", "times": "3", "rev-vdW-DF2": [0.61, 0.61, 7.9, 9.0, 9.7], "r²SCAN+rVV10": [0.76, 0.76, 6.3, 7.6, 8.5], "optB88-vdW": [0.55, 0.55, 8.5, 9.5, 10.1], "RPBE": [0.41, 0.41, 10.0, 10.7, 11.1], "log10_prefactor": 14.3}, {"step": "Ru* → Ru(s)", "reaction_energy_eV": {"rev-vdW-DF2": -0.42, "r²SCAN+rVV10": -0.42, "optB88-vdW": -0.39, "RPBE": -0.36}}]}, {"dose": "H2", "sum": "4 H2(g) + 2 C2* → 2 C2H4(g)", "steps": [{"step": "H2(g) → H2*", "times": "4", "rev-vdW-DF2": [-0.61, 0.0, 5.8, 5.7, 5.7], "r²SCAN+rVV10": [-0.76, 0.0, 5.8, 5.7, 5.7], "optB88-vdW": [-0.55, 0.0, 5.8, 5.7, 5.7], "RPBE": [-0.41, 0.0, 5.8, 5.7, 5.7]}, {"step": "H2* → 2 H*, with no saddle by assumption", "times": "4", "note": "Many starts of H2* fell apart as they relaxed on the learned potential PET-MAD, so the simulation lets it split and rejoin with no saddle, beside any path that has one. DFT didn't test that.", "reaction_energy_eV": {"rev-vdW-DF2": -0.68, "r²SCAN+rVV10": -0.75, "optB88-vdW": -0.67, "RPBE": -0.64}}, {"step": "C2* + H* → CHC*", "times": "2", "rev-vdW-DF2": [0.01, 0.75, 5.2, 6.5, 7.5], "r²SCAN+rVV10": [0.11, 0.81, 4.5, 6.0, 7.1], "optB88-vdW": [-0.04, 0.78, 4.9, 6.3, 7.3], "RPBE": [-0.05, 0.76, 5.0, 6.4, 7.5], "bonds_at_the_saddle": "C–H 1.53 Å", "log10_prefactor": 13.1}, {"step": "CHC* + H* → C2H2*", "times": "2", "rev-vdW-DF2": [0.53, 0.68, 5.9, 7.1, 8.0], "r²SCAN+rVV10": [0.57, 0.72, 5.4, 6.8, 7.7], "optB88-vdW": [0.54, 0.7, 5.6, 6.9, 7.8], "RPBE": [0.55, 0.7, 5.6, 6.9, 7.9], "bonds_at_the_saddle": "C–H 1.55 Å", "log10_prefactor": 13.1}, {"step": "C2H2* + H* → CH2CH*", "times": "2", "rev-vdW-DF2": [0.61, 0.93, 2.5, 4.3, 5.6], "r²SCAN+rVV10": [0.67, 1.04, 1.4, 3.4, 4.8], "optB88-vdW": [0.6, 0.9, 2.8, 4.6, 5.8], "RPBE": [0.6, 0.93, 2.5, 4.3, 5.6], "bonds_at_the_saddle": "C–H 1.41 Å", "log10_prefactor": 12.5}, {"step": "CH2CH* + H* → C2H4*", "times": "2", "rev-vdW-DF2": [0.07, 0.59, 6.1, 7.4, 8.4], "r²SCAN+rVV10": [0.17, 0.7, 4.9, 6.4, 7.5], "optB88-vdW": [-0.12, 0.42, 7.8, 8.9, 9.6], "RPBE": [-0.31, 0.23, 9.8, 10.5, 11.0], "bonds_at_the_saddle": "C–H 1.68 Å", "log10_prefactor": 12.6}, {"step": "C2H4* → C2H4(g)", "times": "2", "rev-vdW-DF2": [1.78, 1.78, -2.2, 1.0, 3.3], "r²SCAN+rVV10": [2.03, 2.03, -4.8, -1.2, 1.4], "optB88-vdW": [1.71, 1.71, -1.4, 1.7, 3.8], "RPBE": [1.1, 1.1, 5.1, 7.0, 8.4], "log10_prefactor": 16.7}]}]}, "competing_reactions": {"fastest_steps_of_each_reactant_and_ligand": {"Ru(tmm)(CO)3*": [{"step": "Ru(tmm)(CO)3* → Ru(CO)3* + tmm*", "note": "Its lowest proposed path had no saddle. Any further barrier is the height of a pose on that path over the lowest one.", "rev-vdW-DF2": [-0.83, 0.25, 12.3, 12.6, 12.9], "r²SCAN+rVV10": [-0.87, 0.26, 12.2, 12.6, 12.9], "optB88-vdW": [-0.87, 0.34, 11.3, 11.8, 12.2], "RPBE": [-1.05, 0.19, 12.9, 13.1, 13.1], "log10_prefactor": 14.8}, {"step": "Ru(tmm)(CO)3* → Ru(tmm)(CO)2* + CO*", "rev-vdW-DF2": [-1.01, 0.14, 11.5, 11.7, 11.9], "r²SCAN+rVV10": [-1.14, 0.13, 11.6, 11.8, 11.9], "optB88-vdW": [-0.92, 0.16, 11.4, 11.6, 11.7], "RPBE": [-0.73, 0.27, 10.2, 10.6, 10.9], "bonds_at_the_saddle": "Ru–O 2.39 Å", "log10_prefactor": 13.0}, {"step": "Ru(tmm)(CO)3* → Ru(CH2C(CH)CH2)(CO)3* + H*", "values": "as above"}, {"step": "Ru(tmm)(CO)3* → Ru(tmm)(CO)3(g)", "rev-vdW-DF2": [4.77, 4.77, -32.4, -23.5, -17.3], "r²SCAN+rVV10": [5.42, 5.42, -39.3, -29.2, -22.1], "optB88-vdW": [4.58, 4.58, -30.4, -21.8, -15.9], "RPBE": [2.24, 2.24, -5.4, -1.2, 1.7], "log10_prefactor": 18.5}], "H2*": [{"step": "H2* → 2 H*, with no saddle by assumption", "values": "as above"}, {"step": "H2* → 2 H*", "rev-vdW-DF2": [-0.68, 0.11, 12.3, 12.5, 12.6], "r²SCAN+rVV10": [-0.75, 0.07, 12.7, 12.8, 12.8], "optB88-vdW": [-0.67, 0.12, 12.1, 12.3, 12.4], "RPBE": [-0.64, 0.13, 12.1, 12.2, 12.4], "bonds_at_the_saddle": "H–H 1.23 Å", "log10_prefactor": 13.4}, {"step": "H2* → H2(g)", "values": "as above"}], "tmm*": [{"step": "tmm* → CH2C(CH)CH2* + H*", "rev-vdW-DF2": [-0.32, 0.62, 8.3, 9.2, 9.8], "r²SCAN+rVV10": [-0.43, 0.61, 8.4, 9.3, 9.9], "optB88-vdW": [-0.13, 7.3, 8.4, 9.1], "RPBE": [-0.06, 0.84, 6.0, 7.2, 8.1], "bonds_at_the_saddle": "C–H 1.66 Å", "log10_prefactor": 14.6}], "CO*": [{"step": "CO* → C* + O*", "rev-vdW-DF2": [-0.33, 0.89, 3.5, 5.1, 6.2], "r²SCAN+rVV10": [-0.4, 0.94, 3.0, 4.7, 5.9], "optB88-vdW": [-0.28, 0.9, 3.3, 5.0, 6.1], "RPBE": [-0.35, 0.93, 3.1, 4.8, 6.0], "bonds_at_the_saddle": "C–O 1.93 Å", "log10_prefactor": 13.0}, {"step": "CO* → CO(g)", "values": "as above"}]}, "the_precursor_alone": {"about": "One dose and purge of the precursor on the clean face at 400 °C, in rev-vdW-DF2's simulation.", "gases_given_off_less_taken_up_per_nm2": {"H2(g)": 14, "CO(g)": 14, "Ru(tmm)(CO)3(g)": -4.6, "CO2(g)": 0.017}, "left_on_each_nm2": {"C2*": 9.2}, "one_of_its_routes": "Ru(tmm)(CO)3(g) → Ru(s) + 3 CO(g) + 3 H2(g) + 2 C2*", "steps": [{"step": "Ru(tmm)(CO)3(g) → Ru(tmm)(CO)3*", "values": "as above"}, {"step": "Ru(tmm)(CO)3* → Ru(CO)3* + tmm*", "values": "as above"}, {"step": "Ru(CO)3* → Ru(CO)2* + CO*", "values": "as above"}, {"step": "tmm* → CH2C(CH)CH2* + H*", "values": "as above"}, {"step": "CH2C(CH)CH2* → CH2C(C)CH2* + H*", "values": "as above"}, {"step": "CH2C(C)CH2* → CH2C(C)CH* + H*", "values": "as above"}, {"step": "CH2C(C)CH* → CH2C(C)C* + H*", "values": "as above"}, {"step": "Ru(CO)2* → Ru(CO)* + CO*", "values": "as above"}, {"step": "CH2C(C)C* → CHC(C)C* + H*", "values": "as above"}, {"step": "CHC(C)C* → CCC* + CH*", "rev-vdW-DF2": [-0.85, 0.62, 7.1, 8.2, 9.0], "r²SCAN+rVV10": [-0.93, 0.63, 7.0, 8.1, 8.9], "optB88-vdW": [-0.82, 0.61, 7.2, 8.3, 9.1], "RPBE": [-0.79, 0.62, 7.2, 8.2, 9.0], "bonds_at_the_saddle": "C–C 2.02 Å", "log10_prefactor": 13.7}, {"step": "Ru(CO)* → Ru* + CO*", "values": "as above"}, {"step": "CCC* → C2* + C*", "values": "as above"}, {"step": "CO* → CO(g)", "times": "3", "values": "as above"}, {"step": "CH* → C* + H*", "rev-vdW-DF2": [-0.01, 0.87, 5.1, 6.5, 7.5], "r²SCAN+rVV10": [-0.07, 0.88, 5.0, 6.5, 7.5], "optB88-vdW": [0.03, 0.93, 4.4, 6.0, 7.1], "RPBE": [0.01, 0.92, 4.6, 6.1, 7.2], "bonds_at_the_saddle": "C–H 1.57 Å", "log10_prefactor": 14.2}, {"step": "2 C* → C2*", "values": "as above"}, {"step": "2 H* → H2*, with no saddle by assumption", "times": "3", "values": "as above"}, {"step": "H2* → H2(g)", "times": "3", "values": "as above"}, {"step": "Ru* → Ru(s)", "values": "as above"}]}, "by_thermodynamics": {"about": "Each reactant's most favourable overall reaction by itself or with the film, whatever its rate, among the calculated solids and this network's gases, by rev-vdW-DF2's free energy at 300 °C.", "Ru(tmm)(CO)3": {"reaction": "Ru(tmm)(CO)3(g) → Ru(s) + 4 C(s) + 3/2 CO2(g) + 3/2 CH4(g)", "electronic energy, and free energy at 200, 300 and 400 °C with each gas at 1 bar, in eV": {"rev-vdW-DF2": [-3.36, -4.34, -4.53, -4.72], "r²SCAN+rVV10": [-3.42, -4.4, -4.59, -4.78], "optB88-vdW": [-3.28, -4.26, -4.45, -4.64], "RPBE": [-2.65, -3.63, -3.83, -4.01]}, "agreement": "The functionals agree on the sign at 300 °C, where they differ by up to 0.76 eV, or 17% of its mean size."}, "H2": "none"}, "decomposition_in_the_gas": {"method": "Single points in Gaussian bases in our DFT code, on PBE0-D3(BJ) structures, for the single steps that a search with the learned potential OrbMol-v2 found likeliest. Saddles have transition-state theory's rates, and bonds that break without one a ceiling, from rejoining at every collision. The rates are for 10 Pa of the vapour in 100 Pa of N2, and are forward ones alone, so less is lost where the products rejoin. Surfaces, chains and routes of several steps aren't counted, and can be far faster. Against 5 measured rates of silanes' and aluminium alkyls' eliminations at high pressure, the rates were off by a mean factor of 18.1 in ωB97M-V, 19.8 in PBE0-D3(BJ) and 86.0 in r²SCAN-D4. As free-energy barriers, in ωB97M-V, 8 differences between them of over 0.2 eV (0.68 on average) were 29% off, and 100% had the right sign. So ωB97M-V missed our pass mark (tenfold, with differences under 50% off and 85% right in sign). No transition metal's rate was checked, nor the slowing at low pressure. These rates aren't in the simulation.", "Ru(tmm)(CO)3": {"fastest_at_400_°C": "Ru(tmm)(CO)3 → Ru(tmm)(CO)2 + CO", "log10 of a ceiling on the calculated channels' forward rate per second at 200, 300 and 400 °C": {"ωB97M-V": [-0.9, 2.5, 4.6], "PBE0-D3(BJ)": [-3.2, 0.6, 3.2], "r²SCAN-D4": [-3.7, 0.2, 2.9], "ωB97M(2)": [-2.6, 1.1, 3.6], "CCSD(T)": [-1.5, 2.0, 4.3]}}, "H2": {"fastest_at_400_°C": "H2 → 2 H", "log10 of a ceiling on the calculated channels' forward rate per second at 200, 300 and 400 °C": {"ωB97M-V": [-39.8, -31.6, -25.8], "PBE0-D3(BJ)": [-38.0, -30.1, -24.5], "r²SCAN-D4": [-39.4, -31.3, -25.6], "ωB97M(2)": [-39.8, -31.6, -25.8], "CCSD(T)": [-40.2, -31.9, -26.1]}}}}, "simulated_growth": {"about": "Simulated every 25 °C. Growth is the metal's atoms a nm² in the last cycle, and counts from 0.15. It's unlimited, as in chemical vapour deposition, if it's over 30 or if a dose of the precursor by itself still deposits over a quarter as much after 200 to 1,900 s of it, on the shared steps, which lack any traps or routes that this cycle's add. That deposit may then still be changing, by tenfold or more. What one reactant deposits otherwise is named at about that share, and etching is a net loss of the metal. Such rates assume an endless supply of gas. Self-limited growth needn't be saturated, since the cycle may clear the residues that stop a reactant by itself. A window is where growth is self-limited, the metal's share of the deposit is within 9 at.% of the film's, the precursor doesn't go on depositing with its residues, and no foreign solid is named. One is named only if it's favoured at the end of every dose (in unlimited growth, of the precursor's), among the elements and the incomplete set of compounds, nearly all binary, that were calculated. The face also has to hold over one atom a nm² of each of its foreign elements, even if only in whole ligands, so a solid may be favoured within a window too. Of several, the one that gains most for each of its atoms is named, though another may be more stable. All four functionals put every checked deposition from a halide, a carbonyl or RuO4 too far uphill, by about half of its enthalpy's mean size, so a lack of growth, or etching, may be false even where they agree.", "doubt": "In the model all sites are alike, and each fragment and top has the best place that was found, so on this face every site can act as the step's edge, and the terraces have no paths of their own. As the precursor lands, a ligand already lets go of much of its hold on the metal, so its binding includes that, and its first barriers aren't those of the whole molecule. Whether a search finds such a form is partly chance, and can make similar precursors' binding differ by over 2 eV. The precursor's carbon has no sink in the model's main runs, so any that stays shuts the face, and limits the growth by assumption. A lack of deposition by the precursor alone, or a window's upper end, is therefore no sign that it's stable. In the other limit, if its carbon can also become graphite with no barrier, which may be too easy, the precursor alone first goes on depositing at 125 °C in rev-vdW-DF2. Only bare C atoms and chains become graphite, so any other fragments can jam the face, and delay that by over 100 K.", "rev-vdW-DF2": {"outcomes": {"50 to 75 °C": "no growth of Ru, with solid C favoured", "100 to 125 °C": "no growth of Ru", "150 to 175 °C": "no growth of Ru, with solid C favoured", "200 to 650 °C": "self-limited growth, with solid C favoured"}, "°C": [100, 150, 200, 250, 300, 350, 400], "Ru in a cycle": [0, 0, 0.28, 0.59, 0.49, 0.39, 0.34], "Ru from the precursor alone, with no sink for its carbon": [0.0051, 0, 0, 0, 0, 0, 0], "Ru from the precursor alone, if its residues can form solids, and its carbon graphite, with no barrier": [0.081, 6.2, 61, 980, 10000, 69000, 130000], "C left in broken ligands by its first dose": [15, 17, 17, 18, 18, 18, 18], "at_175_°C_where_the_cycles_give_no_growth": {"left_on_each_nm2": {"CHCC*": 3.5, "C2*": 3.4, "H*": 0.44}, "most_limiting_step": "CHCC* → C2* + CH*, in the dose and purge of H2. Its barrier on the bare face is 1.07 eV. Made ten times faster both ways, it raises the growth a few cycles later from 0.032 to 0.18, the most of 16 tried that pile up no residue. Over the last 20 of 200 more cycles the mean growth is 0.23 with that haste, and 0.034 without."}}, "r²SCAN+rVV10": {"outcomes": {"50 to 100 °C": "no growth of Ru, with solid C favoured", "125 to 200 °C": "no growth of Ru", "225 to 650 °C": "self-limited growth, with solid C favoured"}, "°C": [100, 150, 200, 250, 300, 350, 400], "Ru in a cycle": [0, 0, 0.017, 0.64, 0.82, 0.83, 0.78], "Ru from the precursor alone, with no sink for its carbon": [0, 0, 0, 0, 0, 0, 0], "Ru from the precursor alone, if its residues can form solids, and its carbon graphite, with no barrier": [0.0097, 1.3, 17, 260, 3000, 24000, 130000], "C left in broken ligands by its first dose": [16, 16, 18, 18, 18, 19, 19], "at_200_°C_where_the_cycles_give_no_growth": {"left_on_each_nm2": {"CHCC*": 3.9, "H*": 3.2, "C2*": 3.0}, "most_limiting_step": "CHCC* → C2* + CH*, in the dose and purge of Ru(tmm)(CO)3. Its barrier on the bare face is 1.10 eV. Made ten times faster both ways, it raises the growth a few cycles later from 0.017 to 0.099, the most of 19 tried that pile up no residue. Over the last 20 of 200 more cycles the mean growth is 0.2 with that haste, and 0.018 without."}}, "optB88-vdW": {"outcomes": {"50 to 100 °C": "no growth of Ru, with solid C favoured", "125 °C": "no growth of Ru", "150 to 175 °C": "no growth of Ru, with solid C favoured", "200 to 650 °C": "self-limited growth, with solid C favoured"}, "°C": [100, 150, 200, 250, 300, 350, 400], "Ru in a cycle": [0, 0, 0.19, 0.89, 0.92, 0.84, 0.75], "Ru from the precursor alone, with no sink for its carbon": [0, 0, 0, 0, 0, 0, 0], "Ru from the precursor alone, if its residues can form solids, and its carbon graphite, with no barrier": [0.013, 1.5, 19, 290, 3200, 24000, 130000], "C left in broken ligands by its first dose": [15, 15, 17, 18, 18, 18, 18], "at_175_°C_where_the_cycles_give_no_growth": {"left_on_each_nm2": {"CHCC*": 4.1, "C2*": 2.5, "H*": 0.11}, "most_limiting_step": "CHCC* → C2* + CH*, in the dose and purge of H2. Its barrier on the bare face is 1.13 eV. Made ten times faster both ways, it raises the growth a few cycles later from 0.019 to 0.12, the most of 23 tried that pile up no residue. Over the last 20 of 200 more cycles the mean growth is 0.18 with that haste, and 0.019 without."}}, "RPBE": {"outcomes": {"50 to 100 °C": "no growth of Ru, with solid C favoured", "125 °C": "no growth of Ru", "150 °C": "no growth of Ru, with solid C favoured", "175 to 350 °C": "self-limited growth, with solid C favoured", "375 to 575 °C": "no growth of Ru, with solid C favoured", "600 to 650 °C": "self-limited growth, with solid C favoured"}, "°C": [100, 150, 200, 250, 300, 350, 400], "Ru in a cycle": [0.011, 0.042, 0.41, 0.35, 0.26, 0.16, 0.12], "Ru from the precursor alone, with no sink for its carbon": [0.0084, 0, 0, 0, 0, 0, 0], "Ru from the precursor alone, if its residues can form solids, and its carbon graphite, with no barrier": [0.052, 3.6, 35, 420, 4200, 29000, 130000], "C left in broken ligands by its first dose": [12, 13, 15, 15, 14, 14, 13], "at_150_°C_where_the_cycles_give_no_growth": {"left_on_each_nm2": {"CHCC*": 4.3, "C2*": 1.1, "C*": 0.32, "CCC*": 0.16}, "most_limiting_step": "CCC* → C2* + C*, in the dose and purge of H2. Its barrier on the bare face is 1.00 eV. Made ten times faster both ways, it raises the growth a few cycles later from 0.042 to 0.13, the most of 27 tried that pile up no residue. Over the last 20 of 200 more cycles the mean growth is 0.32 with that haste, and 0.042 without."}}, "rev-vdW-DF2, if every adsorbate crowds every other": {"50 to 600 °C": "no growth of Ru, with solid C favoured", "625 to 650 °C": "self-limited growth, with solid C favoured"}}, "one_simulated_cycle": {"about": "Cycle 4 of rev-vdW-DF2's simulation at 300 °C, on each nm². Only the largest amounts are given.", "doses": [{"dose": "Ru(tmm)(CO)3", "gases_given_off_less_taken_up": {"CO(g)": 1.5, "H2(g)": 1.5, "Ru(tmm)(CO)3(g)": -0.49}, "left_after_its_purge": {"C2*": 9.1}}, {"dose": "H2", "gases_given_off_less_taken_up": {"H2(g)": -2.0, "C2H4(g)": 0.98, "CH4(g)": 0.0086}, "left_after_its_purge": {"C2*": 8.1}}]}, "simulated_window_up_to_400_°C": {"rev-vdW-DF2": "none", "r²SCAN+rVV10": "none", "optB88-vdW": "none", "RPBE": "none", "agreement": "No functional has one.", "rev-vdW-DF2, if every adsorbate crowds every other": "none", "self-limited growth, without the window's other conditions": {"rev-vdW-DF2": "200 to 400 °C", "r²SCAN+rVV10": "225 to 400 °C", "optB88-vdW": "200 to 400 °C", "RPBE": "175 to 350 °C"}}}